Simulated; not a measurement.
{"step": "CH3CH2OH* → CH2CH2OH* + H*", "face": "Cu(111)", "about": "Part of a network of reactions for the thermal atomic layer deposition of Cu on itself. The slab was cut from the crystal at rev-vdW-DF2's lattice (a = 3.608 Å), and is 6.2 Å thick, with its lowest 50% of atoms held. In rev-vdW-DF2's tests of this slab with Cl, CO and an adatom, a finer k-mesh than the energies' moved an energy of adsorption by up to 0.02 eV (1.4%), a wider cell (where the site was the same) by 0.03 eV (2.2%), and more held layers by 0.04 eV (3.0%), where the percentages are of those energies' mean size.", "method": "Plane-wave PAW DFT in our DFT code. rev-vdW-DF2 made the structures and vibrations, from starts that learned potentials proposed, and r²SCAN+rVV10, optB88-vdW and RPBE are single points on those structures. optB88-vdW is close kin to rev-vdW-DF2, so their agreement shows little, and RPBE has no dispersion, so it binds large fragments too weakly. A star marks what is adsorbed. Each fragment is alone in its cell on a clean face, where a film that grows is crowded and rough. Energies are electronic, with no zero-point energy unless they say so. The slab is Cu64, with its lowest 32 atoms held, in a cell of 0.90 nm² by 22.5 Å, with a dipole correction. Its k-mesh is 2×2 shifted for structures and 4×4 shifted for energies, which are extrapolated from a Gaussian smearing of 0.2 eV. Each energy had a search for lower electronic states. rev-vdW-DF2's also tested for a magnet, and the other methods have spin only where it found one. Wavenumbers are with the slab held still, so by the reduced mass the stretch of a bond to one of its atoms is too low, by up to about half where that atom is much the lighter. Reactants and products are each at their lowest found, and apart, from runs that aren't among those timed here. Free molecules and solids were relaxed in rev-vdW-DF2 too, in cells and meshes of their own, and each method has one cutoff for them and the slab. Atoms count as bonded within 1.22 times the sum of their covalent radii plus 0.1 Å, and hollows of different stacking aren't told apart.", "search": "The learned potential PET-MAD began 18 scans and 40 guesses with the bonds half made, and refined the lowest, which it also tried at 24 other places. Another learned potential climbed from 32 copies of the lowest tops. DFT tried 1 of the lowest paths, and a lower one may exist. Moves between sites and conformers are taken to be faster than the step. One calculator jumped between all these structures, which is the likely cause of any warning on its trajectory's energy.", "known_errors": ["Against 15 barriers of small molecules on Ru, Rh, Ir and NiAl, derived from measurements (three are those of functionals that match molecular beams, one of them RPBE), the mean absolute error was 0.41 eV (46% of the mean size) in rev-vdW-DF2, 0.50 (55%) in r²SCAN+rVV10, 0.35 (39%) in optB88-vdW and 0.16 (18%) in RPBE. On average rev-vdW-DF2 put the 7 from the gas 0.56 eV (77%) too low, the 5 splittings on the surface 0.29 eV (31%) too low and the 3 recombinations 0.28 eV (22%) too high. In rev-vdW-DF2, 29 differences between them of over 0.2 eV (0.87 on average) were 58% off, and 86% had the right sign. So rev-vdW-DF2 missed our pass mark (0.2 eV and 25%, with differences under 50% off and 85% right in sign). RPBE met it. Trends between faces are barely tested. No measured case had a halogen, a precursor or a large ligand, or was on Mo or a silicide.", "A random 162 steps were searched again on PET-MAD alone, about three times as hard and from another seed. In rev-vdW-DF2 its top was over 0.1 eV lower (about 14% of a typical barrier) in 24, and that much higher in 11. Only 10 of the lower ones were converged saddles that lead to the products, and those were at most 0.5 eV lower.", "As a test of the program alone, VASP made r²SCAN+rVV10 single points on the same structures for 1099 steps of smaller fragments without spin. Its barriers differed from our DFT code's by a mean 0.004 eV (0.6% of their mean size), and by at most 0.03."], "outcome": "The top is a saddle that was converged on DFT's forces, with a negative curvature along its mode. DFT relaxations from its two sides gave the structures before and after it. Those could stop at 0.05 eV/Å, so either may be a shelf and no true minimum.", "top_above_the_reactants_eV": {"rev-vdW-DF2": 1.45, "r²SCAN+rVV10": 1.36, "optB88-vdW": 1.54, "RPBE": 1.75, "range": "0.39 eV, 26% of their mean size (0.18 eV without RPBE)"}, "top_above_the_free_molecule_eV": {"rev-vdW-DF2": 0.96, "r²SCAN+rVV10": 0.7, "optB88-vdW": 0.99, "RPBE": 1.92, "range": "1.22 eV, 107% of their mean size (0.29 eV without RPBE)", "signs": "agree"}, "reaction_energy_eV": {"rev-vdW-DF2": 0.79, "r²SCAN+rVV10": 0.62, "optB88-vdW": 0.84, "RPBE": 1.06, "range": "0.44 eV, 53% of their mean size (0.22 eV without RPBE)", "signs": "agree"}, "rates": {"about": "By transition-state theory, at kT/h over the highest in free energy of the top and the two sides, with no tunnelling, diffusion or count of equivalent paths. Where two fragments meet, a constant is per site, and is to be multiplied by both coverages. The adsorbate's atoms vibrate harmonically on a rigid slab, with imaginary modes and those under 50 cm⁻¹ raised to that, which understates the entropy of what is loosely bound.", "°C": [200, 300, 400], "forward": {"rev-vdW-DF2_zero_point_change_to_the_top_eV": -0.17, "rev-vdW-DF2_prefactor_over_the_top_at_300_°C_per_s": "3.6e+11", "log10_rate_constant_per_s": {"rev-vdW-DF2": [-2.1, 0.3, 2.0], "r²SCAN+rVV10": [-1.1, 1.1, 2.7], "optB88-vdW": [-3.0, -0.5, 1.3], "RPBE": [-5.3, -2.3, -0.2], "range": [4.2, 3.4, 2.9], "range_without_RPBE": [1.9, 1.6, 1.4]}}, "backward": {"rev-vdW-DF2_zero_point_change_to_the_top_eV": -0.03, "rev-vdW-DF2_prefactor_over_the_top_at_300_°C_per_s": "5.5e+12", "log10_rate_constant_per_s": {"rev-vdW-DF2": [6.0, 7.2, 8.1], "r²SCAN+rVV10": [5.2, 6.5, 7.5], "optB88-vdW": [5.6, 6.9, 7.8], "RPBE": [5.7, 7.0, 7.9], "range": [0.8, 0.7, 0.6], "range_without_RPBE": [0.8, 0.7, 0.6]}}, "from_the_gas": {"about": "Of an ideal gas that is trapped at every collision, and then either leaves or takes this step, on 15 sites a nm².", "collisions_per_site_and_s_at_10_Pa": [12000.0, 11000.0, 10000.0], "log10_chance_per_collision": {"rev-vdW-DF2": [-13.4, -11.7, -10.5], "r²SCAN+rVV10": [-10.6, -9.4, -8.5], "optB88-vdW": [-13.6, -11.9, -10.6], "RPBE": [-23.5, -20.1, -17.6], "range": [12.9, 10.7, 9.1], "range_without_RPBE": [3.0, 2.5, 2.1]}}}, "in_rev-vdW-DF2": {"apart": {"CH3CH2OH*": "no bond to the slab", "CH2CH2OH*": "C to 1 Cu; O to 1 Cu", "H*": "H to 3 Cu"}, "along_the_path": {"before": {"eV_against_the_top_on_the_structures_mesh": -1.38, "parting_C1–H2_Å": 1.1, "bonded": "no bond to the slab"}, "top": {"eV_against_the_top_on_the_structures_mesh": 0.0, "parting_C1–H2_Å": 1.72, "bonded": "C to 1 Cu; H to 1 Cu; O to 1 Cu"}, "after": {"eV_against_the_top_on_the_structures_mesh": -0.53, "parting_C1–H2_Å": 2.98, "bonded": "C to 2 Cu; H to 3 Cu; O to 1 Cu"}}, "at_the_top": {"bonds_to_the_slab_Å": {"C1–Cu(s)": [2.18], "H2–Cu(s)": [1.62], "O8–Cu(s)": [2.19]}, "own_bonds_Å": {"C1–H3": 1.1, "C1–H4": 1.1, "C1–C5": 1.5, "C5–H6": 1.11, "C5–H7": 1.11, "C5–O8": 1.45, "O8–H9": 0.98}, "bader_charge_e": -0.22, "bader_charges_e": {"C1": -0.16, "H2": -0.1, "H3": 0.04, "H4": 0.03, "C5": 0.45, "H6": 0.01, "H7": 0.02, "O8": -1.06, "H9": 0.55}, "work_function_eV": {"clean": 5.02, "with_it": 4.04}, "d_band_centre_of_the_bonded_atoms_when_clean_eV": -2.44, "largest_move_of_a_slab_atom_Å": 0.17, "wavenumbers_cm-1": "878i 64 94 126 191 218 295 381 466 579 729 862 892 1014 1040 1083 1192 1232 1346 1364 1401 1440 2884 2920 2973 3039 3611", "structure_Å": "C1 0.00 0.00 2.33; H2 -1.01 -0.48 1.02; H3 0.85 0.68 2.46; H4 -0.90 0.45 2.76; C5 0.26 -1.36 2.90; H6 -0.61 -2.03 2.76; H7 0.48 -1.29 3.98; O8 1.43 -1.93 2.25; H9 1.55 -2.85 2.55; Cu(s) 0.17 0.22 0.16; Cu(s) 1.45 -2.03 0.06"}}, "notes": ["In RPBE the reactant lies above the free molecule at this structure, so that method's rates here mean little.", "No barrier was sought between the gas and its adsorbed state."], "run_times": ["a search for a fragment's poses with the learned potential PET-MAD (73 atoms): 592 s on 16 vCPUs (AMD EPYC).", "a search for a step's saddles with the learned potential PET-MAD (73 atoms): 1,420 s on 16 vCPUs (Intel Xeon).", "rev-vdW-DF2 search for a saddle and its ends in our DFT code, with the learned potential PET-MAD choosing the steps (73 atoms): 481 s on 16 vCPUs (AMD EPYC).", "rev-vdW-DF2 relaxation of a slab in our DFT code (64 atoms): 33 s on 16 vCPUs (AMD EPYC).", "rev-vdW-DF2 single point on a slab in our DFT code, with a search for lower electronic states, 3 runs (64 to 73 atoms): 61 to 844 s each on 16 vCPUs (AMD EPYC, Intel Xeon).", "r²SCAN+rVV10 single point on a slab in our DFT code, with a search for lower electronic states, 2 runs (64 to 73 atoms): 156 to 262 s each on 16 vCPUs (AMD EPYC).", "optB88-vdW single point on a slab in our DFT code, with a search for lower electronic states, 2 runs (64 to 73 atoms): 51 to 83 s each on 16 vCPUs (AMD EPYC, Intel Xeon).", "RPBE single point on a slab in our DFT code, with a search for lower electronic states, 2 runs (64 to 73 atoms): 42 to 86 s each on 16 vCPUs (AMD EPYC).", "searches for saddles and their ends with a learned potential, and not DFT (73 atoms): 24 s on one shared H100.", "rev-vdW-DF2 force constants of an adsorbate by finite differences in our DFT code, 2 runs (73 atoms): 564 to 651 s each on 16 vCPUs (AMD EPYC, Intel Xeon)."]}